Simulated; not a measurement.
{"step": "AlH(CH3)2I* + Cu* → Al(CH3)2I* + CuH*", "face": "η₂-CuAl(001)", "about": "Part of a network of reactions for the thermal atomic layer deposition of CuAl on itself. The slab was cut from the crystal at rev-vdW-DF2's lattice (a = 12.064, b = 4.085, c = 6.914 Å), and is 11.3 Å thick, with its lowest 70% of atoms held and Al and Cu outermost. That cell is monoclinic, with β = 124.9°. In rev-vdW-DF2 it had the lowest surface energy of 43 endings of 6 low-index faces that aren't polar, each in its smallest cell, at chemical potentials midway between those of the film's equilibria with its two neighbouring solids. In rev-vdW-DF2's tests of this slab with Cl, CO and an adatom, a finer k-mesh than the energies' moved an energy of adsorption by up to 0.02 eV (1.6%), a wider cell (where the site was the same) by 0.01 eV (1.1%), and more held layers by 0.05 eV (3.6%), where the percentages are of those energies' mean size. The film is taken to be this form of the crystal, though it may grow in another, or be amorphous.", "method": "Plane-wave PAW DFT in our DFT code. rev-vdW-DF2 made the structures and vibrations, from starts that learned potentials proposed, and r²SCAN+rVV10, optB88-vdW and RPBE are single points on those structures. optB88-vdW is close kin to rev-vdW-DF2, so their agreement shows little, and RPBE has no dispersion, so it binds large fragments too weakly. A star marks what is adsorbed. Each fragment is alone in its cell on a clean face, where a film that grows is crowded and rough. Energies are electronic, with no zero-point energy unless they say so. The slab is Al60Cu55, with its lowest 80 atoms held, in a cell of 1.23 nm² by 30 Å, with a dipole correction. Its k-mesh is 2×2 shifted for structures and 3×3 shifted for energies, which are extrapolated from a Gaussian smearing of 0.2 eV. Each energy had a search for lower electronic states. rev-vdW-DF2's also tested for a magnet, and the other methods have spin only where it found one. Wavenumbers are with the slab held still, so by the reduced mass the stretch of a bond to one of its atoms is too low, by up to about half where that atom is much the lighter. Reactants and products are each at their lowest found, and apart, from runs that aren't among those timed here. Atoms count as bonded within 1.22 times the sum of their covalent radii plus 0.1 Å, and hollows of different stacking aren't told apart.", "search": "The learned potential PET-MAD began 18 scans and 40 guesses with the bonds half made, and refined the lowest, which it also tried at 24 other places. Another learned potential climbed from 32 copies of the lowest tops. DFT tried 2 of the lowest paths, and a lower one may exist. Moves between sites and conformers are taken to be faster than the step. One calculator jumped between all these structures, which is the likely cause of any warning on its trajectory's energy.", "known_errors": ["Against 15 barriers of small molecules on Ru, Rh, Ir and NiAl, derived from measurements (three are those of functionals that match molecular beams, one of them RPBE), the mean absolute error was 0.41 eV (46% of the mean size) in rev-vdW-DF2, 0.50 (55%) in r²SCAN+rVV10, 0.35 (39%) in optB88-vdW and 0.16 (18%) in RPBE. On average rev-vdW-DF2 put the 7 from the gas 0.56 eV (77%) too low, the 5 splittings on the surface 0.29 eV (31%) too low and the 3 recombinations 0.28 eV (22%) too high. In rev-vdW-DF2, 29 differences between them of over 0.2 eV (0.87 on average) were 58% off, and 86% had the right sign. So rev-vdW-DF2 missed our pass mark (0.2 eV and 25%, with differences under 50% off and 85% right in sign). RPBE met it. Trends between faces are barely tested. No measured case had a halogen, a precursor or a large ligand, or was on Mo or a silicide.", "In all 26 whole reactions that were checked against tabulated enthalpies (of metal halides, carbonyls and RuO₄), all four methods put the way from the gaseous precursor to the film too far uphill, by a mean 1.6 to 1.9 eV a molecule (47% to 57% of the mean size). Their spread doesn't show this error, and how it's shared among the steps is unknown.", "A random 162 steps were searched again on PET-MAD alone, about three times as hard and from another seed. In rev-vdW-DF2 its top was over 0.1 eV lower (about 14% of a typical barrier) in 24, and that much higher in 11. Only 10 of the lower ones were converged saddles that lead to the products, and those were at most 0.5 eV lower.", "As a test of the program alone, VASP made r²SCAN+rVV10 single points on the same structures for 1099 steps of smaller fragments without spin. Its barriers differed from our DFT code's by a mean 0.004 eV (0.6% of their mean size), and by at most 0.03."], "outcome": "The top is a saddle that was converged on DFT's forces, with a negative curvature along its mode. DFT relaxations from its two sides gave the structures before and after it. Those could stop at 0.05 eV/Å, so either may be a shelf and no true minimum. It's the highest point of a path of several stages, not all of which DFT followed.", "top_above_the_reactants_eV": {"rev-vdW-DF2": 0.2, "r²SCAN+rVV10": -0.06, "optB88-vdW": 0.35, "RPBE": 0.18, "range": "0.41 eV, 208% of their mean size (0.41 eV without RPBE)"}, "reaction_energy_eV": {"rev-vdW-DF2": -0.57, "r²SCAN+rVV10": -0.8, "optB88-vdW": -0.44, "RPBE": -0.39, "range": "0.41 eV, 75% of their mean size (0.36 eV without RPBE)", "signs": "agree"}, "rates": {"about": "By transition-state theory, at kT/h over the highest in free energy of the top and the two sides, with no tunnelling, diffusion or count of equivalent paths. Where two fragments meet, a constant is per site, and is to be multiplied by both coverages. The adsorbate's atoms vibrate harmonically on a rigid slab, with imaginary modes and those under 50 cm⁻¹ raised to that, which understates the entropy of what is loosely bound.", "°C": [200, 300, 400], "forward": {"rev-vdW-DF2_zero_point_change_to_the_top_eV": -0.01, "rev-vdW-DF2_prefactor_over_the_top_at_300_°C_per_s": "1.0e+12", "log10_rate_constant_per_s": {"rev-vdW-DF2": [10.0, 10.3, 10.5], "r²SCAN+rVV10": [12.8, 12.7, 12.6], "optB88-vdW": [8.4, 9.1, 9.5], "RPBE": [10.2, 10.5, 10.7], "range": [4.4, 3.6, 3.1], "range_without_RPBE": [4.4, 3.6, 3.1]}}, "backward": {"rev-vdW-DF2_zero_point_change_to_the_top_eV": -0.01, "rev-vdW-DF2_prefactor_over_the_top_at_300_°C_per_s": "1.3e+13", "log10_rate_constant_per_s": {"rev-vdW-DF2": [4.9, 6.4, 7.4], "r²SCAN+rVV10": [5.3, 6.7, 7.7], "optB88-vdW": [4.8, 6.2, 7.3], "RPBE": [7.1, 8.2, 8.9], "range": [2.3, 2.0, 1.6], "range_without_RPBE": [0.5, 0.5, 0.4]}}}, "in_rev-vdW-DF2": {"apart": {"AlH(CH3)2I*": "H to 1 Al; I to 1 Al", "Cu*": "Cu to 3 Al and 2 Cu", "Al(CH3)2I*": "Al to 1 Al and 1 Cu; C to 1 Al; I to 1 Al", "CuH*": "Cu to 3 Al and 2 Cu; H to 1 Al"}, "along_the_path": {"before": {"eV_against_the_top_on_the_structures_mesh": -0.27, "parting_Al1–H10_Å": 1.79, "forming_H10–Cu12_Å": 1.74, "bonded": "H to 1 Al; Cu to 3 Al and 2 Cu"}, "top": {"eV_against_the_top_on_the_structures_mesh": 0.0, "parting_Al1–H10_Å": 2.16, "forming_H10–Cu12_Å": 1.69, "bonded": "H to 1 Al; Cu to 3 Al and 2 Cu"}, "after": {"eV_against_the_top_on_the_structures_mesh": -0.64, "parting_Al1–H10_Å": 3.41, "forming_H10–Cu12_Å": 1.69, "bonded": "Al to 1 Al and 1 Cu; C to 1 Al; H to 1 Al; Cu to 3 Al and 2 Cu"}}, "at_the_top": {"bonds_to_the_slab_Å": {"H10–Al(s)": [1.77], "Cu12–Al(s)": [2.47, 2.5, 2.63], "Cu12–Cu(s)": [2.48, 2.58]}, "own_bonds_Å": {"Al1–C2": 1.96, "Al1–C6": 1.97, "Al1–I11": 2.72, "Al1–Cu12": 2.59, "H10–Cu12": 1.69, "I11–Cu12": 2.59}, "bader_charge_e": -0.96, "bader_charges_e": {"Al1": 2.14, "C2": -0.72, "C6": -0.71, "I11": -0.53, "Cu12": -0.48}, "work_function_eV": {"clean": 4.09, "with_it": 4.3}, "d_band_centre_of_the_bonded_atoms_when_clean_eV": -3.59, "largest_move_of_a_slab_atom_Å": 0.23, "wavenumbers_cm-1": "74i 19 23 63 79 91 105 117 123 129 138 150 167 196 239 399 555 595 609 665 679 715 1072 1162 1179 1283 1386 1389 1399 1403 2917 2926 2989 2994 3012 3017", "structure_Å": "Al1 0.00 0.00 3.22; C2 -1.31 1.15 4.12; H3 -1.02 2.21 4.10; H4 -1.43 0.85 5.18; H5 -2.29 1.06 3.64; C6 -0.03 -1.96 3.40; H7 -0.05 -2.21 4.48; H8 0.86 -2.44 2.96; H9 -0.92 -2.41 2.94; H10 -0.05 1.54 1.71; I11 2.56 0.85 3.56; Cu12 1.42 0.86 1.23; Al(s) -0.75 1.22 0.12; Cu(s) 1.42 0.82 -1.25; Al(s) 2.63 2.84 0.00; Cu(s) 0.31 -1.09 -0.03; Al(s) 2.79 -0.88 0.07"}}, "notes": ["In r²SCAN+rVV10 the top lies below the reactants or the products, so the barrier is only the rise to the higher of those."], "run_times": ["a search for a fragment's poses with the learned potential PET-MAD (126 atoms): 862 s on 16 vCPUs (AMD EPYC).", "a search for a step's saddles with the learned potential PET-MAD (127 atoms): 2,962 s on 16 vCPUs (AMD EPYC).", "rev-vdW-DF2 search for a saddle and its ends in our DFT code, with the learned potential PET-MAD choosing the steps, 2 runs (127 atoms): 766 to 3,264 s each on 16 vCPUs (Intel Xeon).", "rev-vdW-DF2 relaxation of a slab in our DFT code (115 atoms): 109 s on 16 vCPUs (Intel Xeon).", "rev-vdW-DF2 single point on a slab in our DFT code, with a search for lower electronic states, 3 runs (115 to 127 atoms): 36 to 521 s each on 16 vCPUs (AMD EPYC).", "r²SCAN+rVV10 single point on a slab in our DFT code, with a search for lower electronic states, 2 runs (115 to 127 atoms): 228 to 392 s each on 16 vCPUs (AMD EPYC, Intel Xeon).", "optB88-vdW single point on a slab in our DFT code, with a search for lower electronic states, 2 runs (115 to 127 atoms): 126 to 135 s each on 16 vCPUs (Intel Xeon).", "RPBE single point on a slab in our DFT code, with a search for lower electronic states, 2 runs (115 to 127 atoms): 60 to 85 s each on 16 vCPUs (AMD EPYC).", "searches for saddles and their ends with a learned potential, and not DFT (127 atoms): 9 s on one shared H100.", "rev-vdW-DF2 force constants of an adsorbate by finite differences in our DFT code, 2 runs (127 atoms): 807 to 1,037 s each on 16 vCPUs (AMD EPYC)."]}